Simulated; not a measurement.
{"formula": "CaZnOS", "space_group": "P6_3mc", "property": "band gap", "method": {"name": "HSE06, without phonons or spin–orbit coupling, but for the values that name the coupling", "program": "dft"}, "structure": {"cell": {"a": 3.75, "c": 11.332}, "sites": [["Ca", "2b", "1/3", "2/3", 0], ["Zn", "2a", 0, 0, 0.229], ["O", "2a", 0, 0, 0.0616], ["S", "2b", "1/3", "2/3", 0.3107]], "relaxed_in": "r²SCAN", "starting_structure": "a calculated one from the Materials Project"}, "values": {"band_gap_eV": 4.04, "gap_type": "direct", "valence_top_at": "Γ", "conduction_bottom_at": "Γ", "least_direct_gap_eV": 4.04, "band_gap_with_spin_orbit_eV": 4.02}, "measured": ["The measured optical gap is 4.5 eV, the peak of the host exciton's band, not its onset, at 10 K, by luminescence excitation spectroscopy, on a powder, taken here to be of the form with space group P6_3mc (Budde et al., Optical Materials, 2017).", "A measured optical gap includes the effect of vibrations, which usually narrow it, by as much as 1 eV in the widest gaps. The exciton's binding lowers it too, and only some calculations include that. It can lie above a calculated one where the gap is indirect or forbidden, or where it is read from a Tauc plot, which depends on the kind of transition that is assumed.", "Measured: band gap 3.7 eV (experimental value quoted from Sambrook et al. 2007).", "Measured: band gap 4.27 eV (powder, diffuse reflectance)."], "ground_state": {"method": "r²SCAN", "program": "dft", "energy_above_hull_meV_per_atom": 5, "band_gap_eV": 3.39, "magnetic_order": "none"}, "notes_on_the_results": {"notes": ["The gap with spin–orbit coupling is HSE06's, less the 0.02 eV that the coupling takes from the gap in r²SCAN on this structure."], "on_the_method": {"known_error": "In our tests on crystals other than halides to which it gave 4 to 6 eV, HSE06 missed 14 measured band gaps by 0.4 eV on average, nearly always too narrow, and 28 edges of absorption by as much, either way."}}, "run_times": {"this_property": ["HSE06 single point (8 atoms, 50 k-points): 6 s on 16 vCPUs (AMD EPYC).", "r²SCAN+SOC single point with band energies (8 atoms, 72 k-points, with a search for the band edges): 25 s on 16 vCPUs (Intel Xeon).", "Together these used 8.3 vCPU-minutes.", "Of these, the runs added for a study of the band edges with spin–orbit coupling used 6.7 vCPU-minutes."]}}